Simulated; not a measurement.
{"series": "The ions of TaH₂₋ₙClₙ, in the gas", "what_changes": "the number of H ligands that Cl replaces, n", "about": "These values are gathered from the members' own records, and the series may have further members that aren't given here. A pair of members is compared in the methods that have both. The methods disagree on it if two put it in opposite orders, each by more than any stated margin, and it's otherwise too close to tell if one is within that margin. Signs are counted likewise. A percentage is null where the mean size is within the margin. Agreement between methods doesn't show that they're right.", "quantities": [{"quantity": "the vertical ionisation energy, in eV", "methods_and_checks": ["Single points in PySCF, in a triple-zeta basis with diffuse functions (quadruple zeta for CCSD(T)), on ωB97X-D3(BJ) structures, with a shared spin–orbit shift and, unless the value is vertical, zero-point energy. A member may never have been made. The check that follows covers only the members that are marked as within it. On 24 measured vertical ionisation energies of transition metals' compounds (d⁰ and d¹⁰ halides and oxides, metallocenes and two carbonyls), ωB97M-V is off by a mean of 0.22 eV (2.3%), which passes the limit of 5% that was set beforehand, as do its trends."], "members": [{"member": "TaH2", "note": "The doublet of TaH2 lies too close to its quartet to be sure of its spin.", "ωB97M-V": 7.46, "PBE0-D3(BJ)": 7.56, "r²SCAN-D4": 7.59, "B2GP-PLYP-D3(BJ)": 7.4, "CCSD(T)": 7.44}, {"member": "TaHCl", "note": "The doublet of TaHCl lies too close to its quartet to be sure of its spin.", "ωB97M-V": 7.73, "PBE0-D3(BJ)": 7.8, "r²SCAN-D4": 7.77, "B2GP-PLYP-D3(BJ)": 7.68, "CCSD(T)": 7.74}, {"member": "TaCl2", "note": "The methods disagree on the spin of TaCl2: the doublet is lower in ωB97M-V, by up to 0.03 eV. The relaxed TaCl2 is taken as the quartet in every method.", "ωB97M-V": 8.09, "PBE0-D3(BJ)": 8.14, "r²SCAN-D4": 8.08, "B2GP-PLYP-D3(BJ)": 8.01, "CCSD(T)": 8.09}], "agreement": {"margin": 0.05, "all methods": {"on_each_member's_sign": {"agree": 3, "disagree": 0}, "on_each_pair's_order": {"agree": 3, "disagree": 0}}, "PBE0-D3(BJ) against ωB97M-V": {"on_each_member's_sign": {"agree": 3, "disagree": 0}, "on_each_pair's_order": {"agree": 3, "disagree": 0}, "mean_difference": 0.0733, "mean_absolute_difference_as_percent_of_the_mean_size": 0.9, "mean_absolute_difference_in_changes_between_members_as_percent_of_their_mean_size": 7.9}, "r²SCAN-D4 against ωB97M-V": {"on_each_member's_sign": {"agree": 3, "disagree": 0}, "on_each_pair's_order": {"agree": 3, "disagree": 0}, "mean_difference": 0.0533, "mean_absolute_difference_as_percent_of_the_mean_size": 0.8, "mean_absolute_difference_in_changes_between_members_as_percent_of_their_mean_size": 22.2}, "B2GP-PLYP-D3(BJ) against ωB97M-V": {"on_each_member's_sign": {"agree": 3, "disagree": 0}, "on_each_pair's_order": {"agree": 3, "disagree": 0}, "mean_difference": -0.0633, "mean_absolute_difference_as_percent_of_the_mean_size": 0.8, "mean_absolute_difference_in_changes_between_members_as_percent_of_their_mean_size": 4.8}, "CCSD(T) against ωB97M-V": {"on_each_member's_sign": {"agree": 3, "disagree": 0}, "on_each_pair's_order": {"agree": 3, "disagree": 0}, "mean_difference": -0.00333, "mean_absolute_difference_as_percent_of_the_mean_size": 0.1, "mean_absolute_difference_in_changes_between_members_as_percent_of_their_mean_size": 4.8}}}, {"quantity": "the adiabatic ionisation energy, in eV", "methods_and_checks": ["Single points in PySCF, in a triple-zeta basis with diffuse functions (quadruple zeta for CCSD(T)), on ωB97X-D3(BJ) structures, with a shared spin–orbit shift and, unless the value is vertical, zero-point energy. A member may never have been made. Each ion has the lowest form that any start reached. Other isomers weren't searched for, and may lie lower. The check that follows covers only the members that are marked as within it. On 23 measured adiabatic ionisation energies of transition metals' compounds (small oxides, carbonyls, Cp compounds and three monofluorides), ωB97M-V is off by a mean of 0.22 eV (2.9%), which passes the limit of 5% that was set beforehand, as do its trends."], "members": [{"member": "TaH2", "note": "The doublet of TaH2 lies too close to its quartet to be sure of its spin.", "ωB97M-V": 7.34, "PBE0-D3(BJ)": 7.46, "r²SCAN-D4": 7.48, "B2GP-PLYP-D3(BJ)": 7.3, "CCSD(T)": 7.35}, {"member": "TaHCl", "note": "The doublet of TaHCl lies too close to its quartet to be sure of its spin.", "ωB97M-V": 7.44, "PBE0-D3(BJ)": 7.48, "r²SCAN-D4": 7.45, "B2GP-PLYP-D3(BJ)": 7.4, "CCSD(T)": 7.48}, {"member": "TaCl2", "note": "The methods disagree on the spin of TaCl2: the doublet is lower in ωB97M-V, by up to 0.03 eV. The relaxed TaCl2 is taken as the quartet in every method.", "ωB97M-V": 7.72, "PBE0-D3(BJ)": 7.76, "r²SCAN-D4": 7.7, "B2GP-PLYP-D3(BJ)": 7.7, "CCSD(T)": 7.82}], "agreement": {"margin": 0.05, "all methods": {"on_each_member's_sign": {"agree": 3, "disagree": 0}, "on_each_pair's_order": {"agree": 2, "disagree": 0, "too_close_to_tell": 1}}, "PBE0-D3(BJ) against ωB97M-V": {"on_each_member's_sign": {"agree": 3, "disagree": 0}, "on_each_pair's_order": {"agree": 2, "disagree": 0, "too_close_to_tell": 1}, "mean_difference": 0.0667, "mean_absolute_difference_as_percent_of_the_mean_size": 0.9, "mean_absolute_difference_in_changes_between_members_as_percent_of_their_mean_size": 21.1}, "r²SCAN-D4 against ωB97M-V": {"on_each_member's_sign": {"agree": 3, "disagree": 0}, "on_each_pair's_order": {"agree": 2, "disagree": 0, "too_close_to_tell": 1}, "mean_difference": 0.0433, "mean_absolute_difference_as_percent_of_the_mean_size": 0.8, "mean_absolute_difference_in_changes_between_members_as_percent_of_their_mean_size": 42.1}, "B2GP-PLYP-D3(BJ) against ωB97M-V": {"on_each_member's_sign": {"agree": 3, "disagree": 0}, "on_each_pair's_order": {"agree": 3, "disagree": 0}, "mean_difference": -0.0333, "mean_absolute_difference_as_percent_of_the_mean_size": 0.4, "mean_absolute_difference_in_changes_between_members_as_percent_of_their_mean_size": 5.3}, "CCSD(T) against ωB97M-V": {"on_each_member's_sign": {"agree": 3, "disagree": 0}, "on_each_pair's_order": {"agree": 3, "disagree": 0}, "mean_difference": 0.05, "mean_absolute_difference_as_percent_of_the_mean_size": 0.7, "mean_absolute_difference_in_changes_between_members_as_percent_of_their_mean_size": 23.7}}}, {"quantity": "the adiabatic electron affinity, in eV", "methods_and_checks": ["Single points in PySCF, in a triple-zeta basis with diffuse functions (quadruple zeta for CCSD(T)), on ωB97X-D3(BJ) structures, with a shared spin–orbit shift and, unless the value is vertical, zero-point energy. A member may never have been made. Each ion has the lowest form that any start reached. Other isomers weren't searched for, and may lie lower. The check that follows covers only the members that are marked as within it. On 36 measured adiabatic electron affinities of transition metals' compounds (mostly oxides and carbonyls, with only two halides), ωB97M-V is off by a mean of 0.20 eV (9.8%), which passes the limit of 12% that was set beforehand, as do its trends."], "members": [{"member": "TaH2", "note": "The methods disagree on the spin of TaH2⁻: the quintet is lower in PBE0-D3(BJ) and r²SCAN-D4, by up to 0.20 eV. The relaxed TaH2⁻ is taken as the triplet in every method. In r²SCAN-D4 the vertical affinity is above the adiabatic one, by up to 0.13 eV in electronic energy, which a method's own lowest structures and states couldn't give. These are single points on ωB97X-D3(BJ)'s, so at least one of the two values is poor there. Its own record has more doubts.", "ωB97M-V": 0.91, "PBE0-D3(BJ)": 0.79, "r²SCAN-D4": 0.77, "B2GP-PLYP-D3(BJ)": 0.82, "CCSD(T)": 1.06}, {"member": "TaHCl", "note": "The methods disagree on the spin of TaHCl⁻: the quintet is lower in PBE0-D3(BJ) and r²SCAN-D4, by up to 0.13 eV. The relaxed TaHCl⁻ is taken as the triplet in every method. The doublet of TaHCl lies too close to its quartet to be sure of its spin.", "ωB97M-V": 1.48, "PBE0-D3(BJ)": 1.17, "r²SCAN-D4": 1.09, "B2GP-PLYP-D3(BJ)": 1.39, "CCSD(T)": 1.46}, {"member": "TaCl2", "note": "The methods disagree on the spin of TaCl2: the doublet is lower in ωB97M-V, by up to 0.03 eV. The relaxed TaCl2 is taken as the quartet in every method. The methods disagree on the spin of TaCl2⁻: the singlet is lower in r²SCAN-D4, by up to 0.10 eV. The relaxed TaCl2⁻ is taken as the triplet in every method.", "ωB97M-V": 1.7, "PBE0-D3(BJ)": 1.34, "r²SCAN-D4": 1.2, "B2GP-PLYP-D3(BJ)": 1.56, "CCSD(T)": 1.62}], "agreement": {"margin": 0.05, "all methods": {"on_each_member's_sign": {"agree": 3, "disagree": 0}, "on_each_pair's_order": {"agree": 3, "disagree": 0}}, "PBE0-D3(BJ) against ωB97M-V": {"on_each_member's_sign": {"agree": 3, "disagree": 0}, "on_each_pair's_order": {"agree": 3, "disagree": 0}, "mean_difference": -0.263, "mean_absolute_difference_as_percent_of_the_mean_size": 19.3, "mean_absolute_difference_in_changes_between_members_as_percent_of_their_mean_size": 30.4}, "r²SCAN-D4 against ωB97M-V": {"on_each_member's_sign": {"agree": 3, "disagree": 0}, "on_each_pair's_order": {"agree": 3, "disagree": 0}, "mean_difference": -0.343, "mean_absolute_difference_as_percent_of_the_mean_size": 25.2, "mean_absolute_difference_in_changes_between_members_as_percent_of_their_mean_size": 45.6}, "B2GP-PLYP-D3(BJ) against ωB97M-V": {"on_each_member's_sign": {"agree": 3, "disagree": 0}, "on_each_pair's_order": {"agree": 3, "disagree": 0}, "mean_difference": -0.107, "mean_absolute_difference_as_percent_of_the_mean_size": 7.8, "mean_absolute_difference_in_changes_between_members_as_percent_of_their_mean_size": 6.3}, "CCSD(T) against ωB97M-V": {"on_each_member's_sign": {"agree": 3, "disagree": 0}, "on_each_pair's_order": {"agree": 3, "disagree": 0}, "mean_difference": 0.0167, "mean_absolute_difference_as_percent_of_the_mean_size": 6.1, "mean_absolute_difference_in_changes_between_members_as_percent_of_their_mean_size": 29.1}}}, {"quantity": "the peak of the total cross section for ionisation by electrons, in Å²", "methods_and_checks": ["The binary-encounter-Bethe (BEB) model, on PySCF's Hartree–Fock orbitals with its threshold moved to DFT's ionisation energy, or on G₀W₀'s levels from ωB97X-D3(BJ). Both have core potentials beyond Ne. On 1 measured peak cross section of a transition metal's compound, BEB on Hartree–Fock's levels is off by 0.30 Å² (2.0%), but that is too few to judge."], "members": [{"member": "TaH2", "note": "The doublet of TaH2 lies too close to its quartet to be sure of its spin.", "BEB on Hartree–Fock's levels": 7.24, "BEB on G₀W₀'s levels": 7.98}, {"member": "TaHCl", "note": "The doublet of TaHCl lies too close to its quartet to be sure of its spin.", "BEB on Hartree–Fock's levels": 9.16, "BEB on G₀W₀'s levels": 10.3}, {"member": "TaCl2", "note": "The methods disagree on the spin of TaCl2: the doublet is lower in ωB97M-V, by up to 0.03 eV. The relaxed TaCl2 is taken as the quartet in every method.", "BEB on Hartree–Fock's levels": 11.5, "BEB on G₀W₀'s levels": 12.5}], "agreement": {"BEB on G₀W₀'s levels against BEB on Hartree–Fock's levels": {"on_each_member's_sign": {"agree": 3, "disagree": 0}, "on_each_pair's_order": {"agree": 3, "disagree": 0}, "mean_difference": 0.96, "mean_absolute_difference_as_percent_of_the_mean_size": 10.3, "mean_absolute_difference_in_changes_between_members_as_percent_of_their_mean_size": 9.4}}}, {"quantity": "the mean static electronic polarisability, in Å³", "methods_and_checks": ["ωB97M-V without its VV10 term, in PySCF, with all electrons in x2c-TZVPPall and diffuse functions. The polarisability is the electronic part alone, from the dipole in small static fields. The check that follows covers only the members that are marked as within it. On 16 measured polarisabilities (of hydrides, halides, three metallocenes and OsO4), ωB97M-V is off by a mean of 0.31 Å³ (3.6%), which passes the limit of 6% that was set beforehand, as do its trends."], "members": [{"member": "TaH2", "note": "The doublet of TaH2 lies too close to its quartet to be sure of its spin.", "ωB97M-V": 9.47}, {"member": "TaHCl", "note": "The doublet of TaHCl lies too close to its quartet to be sure of its spin.", "ωB97M-V": 10.4}, {"member": "TaCl2", "note": "The methods disagree on the spin of TaCl2: the doublet is lower in ωB97M-V, by up to 0.03 eV. The relaxed TaCl2 is taken as the quartet in every method.", "ωB97M-V": 11.2}]}]}